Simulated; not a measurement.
{"formula": "CuCdAlS3", "space_group": "Cm", "property": "large polarons", "method": {"name": "r²SCAN, by Fröhlich's model and Feynman's solution of it, from the band masses, the Born charges and the vibrations at Γ", "program": "dft", "known_error": "In our tests on six simple semiconductors and halides, the electrons' coupling lay within 20% of the value that follows from measurements in five (listed by Devreese, arXiv:cond-mat/0004497) and was half of it in CuCl (whose measured phonon we took from memory), and holes, edges of d or f bands and compounds of Pb, Bi or Po weren't tested."}, "notes": ["Masses are in electron masses, at the polar phonons' energy from each band edge, and α is the Fröhlich coupling. The model leaves out short-range forces, which can trap a carrier whatever its α.", "Here k is in the reciprocal vectors of the cell that is given.", "The remaining notes are on the crystal's structure and ground state.", "r²SCAN puts Cu's and Ag's filled d levels too high, so such a compound's gap is typically 0.6 to 1.1 eV too narrow, and can close."], "caution": "Some of these results are doubtful; see the notes after them.", "structure": {"cell": {"a": 12.811, "b": 3.834, "c": 5.531, "beta": 115.36}, "sites": [["Cu", "2a", 0, 0, 0], ["Cd", "2a", 0.331, 0, 0.3161], ["Al", "2a", 0.6573, 0, 0.632], ["S", "2a", 0.1497, 0, 0.8632], ["S", "2a", 0.5083, 0, 0.2315], ["S", "2a", 0.8283, 0, 0.6111]], "relaxed_in": "r²SCAN", "starting_structure": "a calculated one, made by putting other elements into a structure from the Materials Project or the Crystallography Open Database and relaxing it with the learned potential PET-OMat"}, "values": {"electron_frohlich_coupling": 0.466, "electron_polaron_binding_meV": 18, "electron_polaron_mass_m_e": 0.23, "hole_frohlich_coupling": 1.4, "hole_polaron_binding_meV": 55, "hole_polaron_mass_m_e": 1.6, "mean_longitudinal_polar_phonon_meV": 38}, "ground_state": {"method": "r²SCAN", "program": "dft", "energy_above_hull_meV_per_atom": 28, "magnetic_order": "none"}, "notes_on_the_results": {"notes": ["ε∞ is 6.07 and ε₀ is 8.86, and 1/ε∞ − 1/ε₀, as a mean over directions, is 0.0520. The longitudinal polar modes that screen most lie between 21 and 61 meV.", "Electrons, at Γ: the conductivity mass is 0.22, and α uses ⟨√m⟩² = 0.21. Summed over the polar modes, α is 0.47, and with a mean phonon of 38 meV the length √(ħ/2mω) is 21.8 Å. The polaron is bound by 17.8 meV, and its mass is 0.23.", "Holes, at the zone-boundary point k = (1, 0, 0): the conductivity mass is 1.0, and α uses ⟨√m⟩² = 2.0. Summed over the polar modes, α is 1.40, and with a mean phonon of 38 meV the length √(ħ/2mω) is 7.0 Å. The polaron is bound by 54.7 meV, and its mass is 1.6. With the band's anisotropy, the coupling adds to the polaron's mass, to first order, as α = 2.41 would in a round band. By direction and band, the masses run from about 0.42 to 93 or more, so one mass stands for them only roughly. Many carriers would lie further from the edge than the band was followed, so the conductivity mass and the polaron's mass are rough. The band is no ellipsoid, and by a rough estimate its warping could change the polaron's mass by a tenth to a fifth. At 0.55 Å⁻¹ from this edge the band is still within 0.02 eV of it, so these carriers' values are rough.", "Each band within 0.12 eV of an edge is calculated out to 0.4 Å⁻¹ from it, and interpolated smoothly between the calculated directions. The conductivity mass is from the carriers' mean squared speed in those bands, by Boltzmann's weights. Their kT is set to two fifths of the phonons' energy, so that a parabolic band's current would be carried at that energy.", "For the coupling and the range of masses, a band is taken as a parabola in each direction, which understates α and the polaron's mass where it flattens further out. Where it doesn't reach the phonons' energy, the parabola is fitted where it comes nearest to that, and is rough. In the coupling, a split-off band counts by its Boltzmann factor at 300 K, or is left out if it's over 0.04 eV away and flat in some direction. A polaron's mass is the conductivity mass times the factor that Feynman's whole solution gives for the ellipsoid that best fits its band.", "With so narrow a calculated gap, ε∞ and a light band's mass can be far off, and the polarons' values with them."]}, "run_times": {"this_property": ["r²SCAN DFPT Γ-point phonons, permittivity and Born charges with their ground state (6 atoms, 200 k-points, 1,372-point k-mesh for the density and further k-points of its own for the field's response): 58 s on 16 vCPUs (AMD EPYC).", "r²SCAN single point with band energies, 3 runs (6 atoms, 64 k-points): from 17 s (bands at 98 k-points) to 26 s (bands at 169 k-points) on 4 vCPUs, summing to 60 s.", "Together these used 19 vCPU-minutes."]}}